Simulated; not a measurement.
{"formula": "CaPt2B2C", "space_group": "I4/mmm", "property": "relaxed structure and formation energy", "method": {"name": "r²SCAN", "program": "our DFT code", "known_error": "On alloys and other crystals with few anions or none in our tests, it missed measured formation enthalpies by 0.05 eV per atom and volumes by 1.5% on average. Its competing phases and elements may have used any of our builds. Put on one zero, their energies agreed within 0.13 meV per atom in nine of ten, but about one magnetic run in fifty ended in another state."}, "notes": ["A learned potential took the relaxation's first steps, and DFT finished it. No distortion of lower symmetry was looked for, except any that an order of spins or orbitals brings, so the crystal may be unstable against one.", "The values with spin–orbit coupling rest on a further run, with no atom moved. All the others leave it out. In our tests on six compounds, our DFT code and VASP differed by 0.01 eV per atom on average in the coupling's effect on the formation energy.", "The hull is built from a list of measured and predicted phases of these elements, in the same method. Most of those were relaxed by a learned potential and then loosely by DFT, which in a few left the potential's cell as it was.", "In our tests the cohesive energies of 22 transition metals missed by 0.4 eV per atom on average, and a compound carries its elements' errors in proportion.", "The states at the Fermi level are averaged over about 0.1 eV.", "Our list of phases has no other structure of this formula, so none was compared."], "values": {"formation_energy_eV_per_atom": -0.595, "energy_above_hull_meV_per_atom": 24, "cohesive_energy_eV_per_atom": 6.17, "band_gap_eV": 0.0, "states_at_fermi_level_per_eV_per_atom": 0.13, "unenhanced_sommerfeld_coefficient_mJ_per_K2_per_mol_of_atoms": 0.3, "density_g_per_cm3": 9.93, "volume_Å3_per_atom": 12.93, "magnetic_order": "none", "formation_energy_with_spin_orbit_eV_per_atom": -0.58, "band_gap_with_spin_orbit_eV": 0.0, "states_at_fermi_level_with_spin_orbit_per_eV_per_atom": 0.14, "dimensions_of_bonding": 3, "is_polar": false, "nearest_neighbours_Å": {"B–C": 1.46, "Pt–B": 2.25, "Ca–C": 2.7}, "neighbours": {"Ca": "4 C at 2.70 Å [CaC₄ square]", "Pt": "4 B at 2.25 Å and 4 Pt at 2.70 Å [PtB₄ tetrahedron, angles 106 to 116°]", "B": "1 C at 1.46 Å and 4 Pt at 2.25 Å", "C": "2 B at 1.46 Å (180° apart) and 4 Ca at 2.70 Å"}, "shortest_distances_of_other_pairs_Å": {"Ca–Pt": 3.27, "Ca–Ca": 3.82}, "lowest_mixture_of_other_formulas": [{"formula": "Ca3Pt7B2", "space_group": "R-3m", "share_of_atoms": 0.455, "formation_energy_eV_per_atom": -0.917, "structure_is_by_analogy": true}, {"formula": "CaB6", "space_group": "Pm-3m", "share_of_atoms": 0.265, "formation_energy_eV_per_atom": -0.477, "structure_is_from": "the Materials Project"}, {"formula": "C", "share_of_atoms": 0.167}, {"formula": "Ca2Pt9B4", "space_group": "P-6m2", "share_of_atoms": 0.114, "formation_energy_eV_per_atom": -0.67, "structure_is_from": "our own calculations"}], "energy_above_that_mixture_meV_per_atom": 24}, "structure": {"cell": {"a": 3.824, "c": 10.606}, "sites": [["Ca", "2a", 0, 0, 0], ["Pt", "4d", 0, 0.5, 0.25], ["B", "4e", 0, 0, 0.362], ["C", "2b", 0, 0, 0.5]], "relaxed_in": "r²SCAN", "before_relaxation": {"source": "a calculated one from the Alexandria database", "space_group": "I4/mmm", "cell": {"a": 3.851, "c": 10.652}, "sites": [["Ca", "2a", 0, 0, 0], ["Pt", "4d", 0, 0.5, 0.25], ["B", "4e", 0, 0, 0.3622], ["C", "2b", 0, 0, 0.5]]}}, "notes_on_the_results": {"notes": ["Through its 4 C, Ca shares edges with 4 Ca, and corners with 4 Ca (Ca–C–Ca 180°). That count leaves out Pt and B.", "The formation energy is relative to fcc Ca, fcc Pt, α-rhombohedral B and graphite.", "No lower state came from starting with parallel spins.", "Its electrons could fill whole bands, but these overlap the next by at least 1.28 eV."]}, "run_times": {"relaxation_and_ground_state": ["The learned potential PET-MAD, first guess at the structure, which DFT may not use (6 atoms): 12 s on 4 vCPUs (Intel Xeon).", "Our DFT code, r²SCAN single point, 5 runs (6 atoms): from 5 s (400 k-points, light settings) to 8 s (1,125 k-points) on 4 vCPUs (AMD EPYC), summing to 33 s.", "Our DFT code, r²SCAN relaxation (6 atoms, 512 k-points, 5 steps): 10 s on 4 vCPUs (AMD EPYC).", "Our DFT code, r²SCAN single point with band energies (6 atoms, 576 k-points, bands at 284 k-points): 11 s on 4 vCPUs (AMD EPYC).", "Our DFT code, r²SCAN single point with density of states (6 atoms, 243 k-points, 1,944-point k-mesh for the density of states): 8 s on 4 vCPUs (AMD EPYC).", "Our DFT code, r²SCAN+SOC single point with density of states (6 atoms, 243 k-points, 1,944-point k-mesh for the density of states): 8 s on 16 vCPUs (AMD EPYC).", "Together these used 7.1 vCPU-minutes."]}}